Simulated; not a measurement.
{"what": "The least recoil energy that knocks HfCl off a surface, as in sputtering and in the ion step of plasma atomic layer etching", "surface": "a rearranged form of bare monoclinic HfO₂(001), then modified (O replaced by 2 Cl: 1 in the cell, or 0.9 per nm²)", "kick": "It's given to the group HfCl, led by its Hf, along the outward normal. All its atoms get the same velocity, whereas a real collision usually hits one. Of a recoil of the Hf alone, only 83% would be the motion of the group as a whole, so its threshold could be quite different.", "series": "Other records change the material, its ending, the modifier, its coverage, the kicked atoms or the angle.", "method": "Born–Oppenheimer molecular dynamics in plane-wave PAW DFT, with r²SCAN in VASP, a cutoff of 400 eV and no dipole correction. It has Γ alone, Gaussian smearing of 0.08 eV, whose free energy it follows, and the PAW files Cl, Hf_pv and O.", "search": "The kicked atoms are given one common velocity, and the rest start still, at 0 K. Velocity Verlet moves them on VASP's forces, with no thermostat and a time step that keeps each move under about 0.1 Å. As bonds stretch, the electrons are solved again from spin-polarised starts, and a lower state is taken. A trial near the threshold then goes back to about where that state became the lower. The energy that it still gains is added to the outward motion of the kicked atoms and their ligands. A trial ends once the leading atom has turned back, or has come clear, with whatever it carries, by 2.5 Å more than the covalent radii's sum and at least 4 Å, or by 0.8 Å less once it's over the whole slab and pulled by under 0.2 eV/Å. One that does neither in 1.6 ps or 700 steps, or that nears the slab's next image, counts as not leaving. One that is clear counts as leaving if it has energy to spare. That is its kinetic energy along the normal, less the binding that remains and the numerical drift of the total energy, of which a hot molecule, or one with atoms that weren't kicked, is charged only its rise's share. The binding comes from the slab and the fragment calculated apart, each neutral and as it stands. Kicks are tried until one that takes it off and one that doesn't lie within 6%. That assumes that a stronger kick never does less, which can fail where the atom runs into others or can take them with it. Where that seemed likely, a weaker kick was tried too.", "limits": "This is one site and one direction, and counts only the first flight. What leaves is taken to be neutral, and the electrons stay in their lowest state that was found. Their total spin is free to change, which a real flight may be too quick for, and would then cost more. There are no vibrations, which would spread the threshold, and no spin–orbit coupling, which would lower it for a heavy open-shell atom. It isn't the ion energy at which sputtering begins, since an ion passes on only part of its energy, and that has to be turned outwards.", "check_against_measurements": "Three thresholds in r²SCAN were checked against electron-beam damage. A threshold's largest part is the energy to free an atom, which was checked by 24 elements' cohesive energies, without zero-point or spin–orbit terms. In r²SCAN those are a mean of 0.36 eV (6%) off, and the differences between elements 0.51 eV (25%), of which 94% have the right sign. The three thresholds meet the marks that were set beforehand, and those differences miss theirs, of 20%. Neither check has a surface of this sort, so it's unchecked.", "slab": "Hf₃₂Cl₂O₆₃, over 106 Å². The slab was cut from the bulk crystal, with 4 trilayers, of which the lowest is held. Its back is bare and relaxed. All that, and any count in its name, describes the surface as it was first made. A further search with nothing added, on learned potentials and then in DFT, found a rearranged form, which is the start here. Its energy against the first, in eV a cell, is -0.35 in r²SCAN+rVV10, -0.07 in RPBE and -0.15 in rev-vdW-DF2. Back bonds broken: 2 Hf–O. New ones: 2 Hf–O. A real surface needn't have this form. The modified layer is the lowest, in r²SCAN+rVV10 in our DFT code, of those that learned potentials proposed after 4,911 trial structures. A plasma leaves a layer that is less ordered, and often thicker. Its lattice is r²SCAN+rVV10's, from our DFT code. Its free atoms were relaxed in r²SCAN in VASP, to a largest force of 0.04 eV/Å.", "threshold_in_r²SCAN": {"eV": 20.1, "between_eV": [19.57, 20.65], "found": "as the middle of those two kicks, to within 2.7%", "the_Hf_leaves_just_above_it_as": "HfClO₂", "note": "After a kick of 19.57 eV, HfClO₂ turns back, with any bonds to the slab stretched far or broken. It then still has 1.8 eV of sideways motion, and wasn't followed further, so it might bounce off, and a kick under this threshold remove it in the end."}, "the_kicked_atoms": {"about": "In r²SCAN, before the kick. Bonds are judged by distance, up to 1.25 times the covalent radii's sum, but none is counted between a compound's cations, and only one for an H on a non-metal. Bader's charges scatter by about 0.1 e between like atoms.", "kicked_mass_Da": 213.9, "depth_of_the_Hf_under_the_highest_atom_Å": 1.77, "bonds_to_the_rest_Å": {"Hf–O": [1.91, 1.96, 2.11, 2.17]}, "bonds_within_the_group_Å": {"Hf–Cl": [2.38]}, "in_the_way": "Going straight, a kicked Hf would pass 1.71 Å from O 94. They're 1.91 Å apart at rest, and their covalent radii sum to 2.41. That atom is carried off too.", "Bader_charges_e": {"the_kicked_Hf": 2.5, "the_whole_group": 1.85, "mean_of_the_atoms_that_hold_it": {"O": -1.29}}, "the_slab's_gap_on_these_k_points_eV": 4.29}, "frozen_removal_energy": {"about": "The energy to take the kicked atoms far away with every atom frozen, theirs and the slab's, as single points on the r²SCAN structure. The slab and the free atoms are each neutral, and each the lowest that a few starting spins led to. The other methods start from r²SCAN's electronic states, and only rVV10 has long-range dispersion. Nothing relaxes, so it's more than a desorption energy.", "eV": {"r²SCAN": 18.76, "r²SCAN+rVV10": 19.19, "PBEsol": 18.76, "RPBE": 16.63, "HSE06": 18.58}, "the_methods": "agree that it costs energy", "spread_eV": 2.56, "spread_%_of_r²SCAN's": 13.7, "moments_in_r²SCAN_μB": {"free HfCl": 1, "the slab that is left": 2.97}}, "trials_in_r²SCAN": [{"kick_eV": 19.57, "outcome": "the Hf turned back, while still moving fast sideways", "after_fs": 355, "steps_calculated": 130, "highest_rise_of_the_group's_centre_Å": 4.82, "drift_of_the_total_energy_%_of_the_kick": 3.4}, {"kick_eV": 20.65, "outcome": "HfClO₂ leaves", "after_fs": 298, "steps_calculated": 112, "highest_rise_of_the_group's_centre_Å": 5.72, "binding_that_remains_eV": 0.62, "spare_eV": 0.01, "gained_by_changes_of_spin_state_eV": 0.02, "drift_of_the_total_energy_%_of_the_kick": 3.1}, {"kick_eV": 22.37, "outcome": "HfClO₂ leaves", "after_fs": 252, "steps_calculated": 99, "highest_rise_of_the_group's_centre_Å": 6.04, "kinetic_energy_along_the_normal_eV": 2.85, "binding_that_remains_eV": 0.42, "spare_eV": 2.11, "gained_by_changes_of_spin_state_eV": 0.04, "drift_of_the_total_energy_%_of_the_kick": 2.1}, {"kick_eV": 26.56, "outcome": "HfClO₂ leaves", "after_fs": 199, "steps_calculated": 93, "highest_rise_of_the_group's_centre_Å": 6.17, "kinetic_energy_along_the_normal_eV": 6.69, "binding_that_remains_eV": 0.64, "spare_eV": 5.74, "gained_by_changes_of_spin_state_eV": 0.03, "drift_of_the_total_energy_%_of_the_kick": 1.6}], "the_slowest_flight_that_left": {"about": "In r²SCAN, after the kick of 20.65 eV. The rise, the kinetic energy and the pull are along the normal, for the centre of mass of the kicked atoms with any ligands that hung on them, less any that have broken away. Their moment is that within the PAW spheres, which hold only part of it.", "columns": ["fs", "rise_Å", "kinetic_energy_eV", "the_cell's_potential_energy_eV", "pull_back_eV_per_Å", "moment_μB"], "rows": [[13.51, 0.57, 18.53, 1.78, 5.59, 0.0], [26.5, 1.08, 15.57, 3.71, 5.9, 0.0], [39.99, 1.56, 12.68, 5.68, 6.08, 0.0], [53.78, 2.0, 10.06, 7.91, 5.74, 0.0], [73.38, 2.54, 7.08, 9.97, 4.74, 0.0], [93.4, 3.02, 5.61, 10.9, 1.99, 0.0], [117.64, 3.54, 4.46, 11.8, 2.7, 0.0], [144.55, 4.03, 3.07, 13.68, 4.18, 0.0], [177.55, 4.5, 1.8, 14.61, 1.82, 0.0], [222.55, 5.02, 1.45, 15.1, 1.12, 0.02], [273.54, 5.52, 0.77, 15.27, 2.71, 0.09]], "hardest_pull_eV_per_Å": 6.1, "at_a_rise_of_Å": 1.48, "as_HfClO₂_comes_clear": {"angle_from_the_normal_deg": 50, "kinetic_energy_of_its_sideways_motion_eV": 1.4, "kinetic_energy_of_its_rotation_and_vibration_eV": 0.45, "kinetic_energy_of_the_slab_eV": 3.49, "largest_move_of_an_atom_of_the_slab_Å": 0.71}}, "tests_of_the_method": {"The frozen removal energy in r²SCAN on a shifted 2×2 mesh": {"eV": 18.81, "difference_eV": 0.05, "difference_%": 0.3}}, "structure": {"about": "In Å, with atoms counted from 0.", "cell": [[10.179, 0.0, 0.0], [0.0, 10.368, 0.0], [0.0, 0.0, 24.8]], "symbols": ["O", "O", "O", "O", "O", "O", "O", "O", "Hf", "Hf", "Hf", "Hf", "Hf", "Hf", "Hf", "Hf", "O", "O", "O", "O", "O", "O", "O", "O", "O", "O", "O", "O", "O", "O", "O", "O", "Hf", "Hf", "Hf", "Hf", "Hf", "Hf", "Hf", "Hf", "O", "O", "O", "O", "O", "O", "O", "O", "O", "O", "O", "O", "O", "O", "O", "O", "Hf", "Hf", "Hf", "Hf", "Hf", "Hf", "Hf", "Hf", "O", "O", "O", "O", "O", "O", "O", "O", "O", "O", "O", "O", "O", "O", "O", "O", "Hf", "Hf", "Hf", "Hf", "Hf", "Hf", "Hf", "Hf", "O", "O", "O", "O", "O", "O", "O", "Cl", "Cl"], "positions": [[4.043, 3.686, 2.0], [4.043, 8.87, 2.0], [9.132, 3.686, 2.0], [9.132, 8.87, 2.0], [1.29, 1.035, 2.263], [1.29, 6.219, 2.263], [6.38, 1.035, 2.263], [6.38, 6.219, 2.263], [2.806, 4.949, 2.895], [2.806, 10.134, 2.895], [7.896, 4.949, 2.895], [7.896, 10.134, 2.895], [0.106, 2.399, 3.099], [0.106, 7.583, 3.099], [5.196, 2.399, 3.099], [5.196, 7.583, 3.099], [1.55, 3.67, 3.667], [1.55, 8.854, 3.667], [6.64, 3.67, 3.667], [6.64, 8.854, 3.667], [3.633, 1.3, 3.998], [3.633, 6.484, 3.998], [8.723, 1.3, 3.998], [8.723, 6.484, 3.998], [3.908, 3.973, 4.596], [3.923, 9.164, 4.557], [9.003, 3.983, 4.595], [9.002, 9.16, 4.599], [0.865, 1.604, 5.0], [0.863, 6.788, 4.981], [5.955, 1.61, 4.994], [5.953, 6.792, 4.976], [2.453, 2.823, 5.477], [2.476, 7.986, 5.438], [7.551, 2.814, 5.461], [7.554, 7.986, 5.465], [4.743, 0.23, 5.806], [4.753, 5.419, 5.807], [9.836, 0.231, 5.828], [9.823, 5.437, 5.814], [1.209, 4.184, 6.299], [1.212, 9.325, 6.305], [6.315, 4.163, 6.292], [6.33, 9.367, 6.279], [3.174, 1.294, 6.735], [3.195, 6.475, 6.684], [8.279, 1.308, 6.723], [8.261, 6.462, 6.684], [3.543, 3.815, 7.197], [3.611, 9.02, 7.076], [8.651, 3.828, 7.192], [8.699, 9.034, 7.206], [0.44, 0.995, 7.675], [0.476, 6.241, 7.657], [5.504, 0.97, 7.673], [5.581, 6.193, 7.604], [2.046, 4.954, 8.085], [2.086, 10.114, 8.061], [7.137, 4.961, 8.077], [7.137, 10.13, 8.091], [4.267, 2.324, 8.51], [4.395, 7.629, 8.407], [9.371, 2.359, 8.468], [9.548, 7.667, 8.516], [0.695, 3.678, 8.95], [0.896, 8.857, 9.053], [5.782, 3.666, 8.922], [6.03, 8.719, 8.925], [2.669, 1.229, 9.389], [2.922, 6.449, 9.276], [7.806, 1.29, 9.335], [8.007, 6.502, 9.298], [3.063, 3.909, 9.842], [3.377, 9.059, 9.639], [8.156, 3.954, 9.858], [8.3, 9.147, 9.908], [5.035, 1.576, 10.332], [5.319, 6.713, 10.232], [-0.011, 1.57, 10.382], [0.19, 6.849, 10.375], [1.47, 2.886, 10.81], [1.979, 7.842, 10.748], [6.501, 2.865, 10.769], [6.96, 7.734, 10.688], [3.496, 0.317, 11.123], [4.079, 5.34, 10.922], [8.727, 0.458, 11.111], [9.171, 5.383, 10.958], [0.37, 4.208, 11.738], [2.192, 9.409, 11.862], [5.454, 4.187, 11.735], [2.639, 1.847, 11.975], [2.873, 6.472, 11.898], [7.851, 6.46, 11.898], [7.61, 1.753, 11.963], [5.63, -0.974, 12.134], [9.252, -1.034, 12.885]], "held_atoms": [0, 1, 2, 3, 4, 5, 6, 7, 8, 9, 10, 11, 12, 13, 14, 15, 16, 17, 18, 19, 20, 21, 22, 23], "kicked_atoms": [86, 96], "direction_of_the_kick": [0, 0, 1], "moves_of_over_0.2_Å_by_the_end_of_the_trial_at_20.65_eV": {"O 26": [0.0, -0.03, 0.23], "Hf 39": [0.09, -0.11, 0.23], "O 40": [-0.04, -0.19, 0.25], "O 47": [0.14, 0.07, 0.14], "O 48": [-0.04, -0.06, 0.33], "O 49": [-0.05, 0.08, 0.2], "O 50": [-0.15, -0.08, 0.23], "O 52": [0.06, 0.06, 0.18], "O 53": [-0.05, -0.28, 0.34], "Hf 56": [-0.05, -0.29, 0.47], "Hf 57": [-0.14, -0.17, 0.13], "Hf 58": [-0.13, 0.03, 0.16], "Hf 59": [0.18, -0.03, 0.25], "Hf 60": [-0.08, -0.24, 0.17], "O 64": [-0.03, -0.19, 0.51], "O 65": [0.04, -0.29, 0.04], "O 66": [-0.04, 0.02, 0.27], "O 68": [0.06, -0.33, 0.18], "O 69": [0.05, -0.27, 0.17], "O 71": [0.05, -0.23, 0.19], "O 72": [-0.05, -0.28, 0.52], "O 73": [-0.03, -0.24, 0.2], "O 74": [0.12, -0.14, 0.34], "O 75": [0.07, -0.28, -0.09], "O 76": [0.03, -0.05, 0.19], "O 77": [0.02, -0.31, -0.04], "O 78": [0.49, 1.49, 5.32], "O 79": [-0.02, -0.09, 0.25], "Hf 80": [-0.17, 0.14, 0.67], "Hf 81": [0.0, -0.27, 0.11], "Hf 84": [-0.09, -0.29, 0.2], "Hf 85": [0.13, -0.23, 0.21], "Hf 86": [0.77, 1.78, 5.7], "Hf 87": [-0.1, -0.01, 0.37], "O 88": [-0.28, 0.04, 0.63], "O 89": [-0.03, -0.29, 0.19], "O 90": [0.24, -0.15, 0.22], "O 91": [-0.33, -0.36, 0.24], "O 92": [-0.03, -0.33, 0.16], "O 93": [0.02, 0.2, 0.16], "O 94": [0.45, 0.35, 3.75], "Cl 96": [-0.62, 4.76, 5.83]}}, "run_times": ["r²SCAN relaxation in VASP (97 atoms): 629 s on 16 vCPUs (AMD EPYC).", "single point in VASP (r²SCAN), 7 runs (93 to 97 atoms): 174 to 2,385 s each on 16 vCPUs (AMD EPYC, Intel Xeon).", "single points of a free atom or molecule in VASP, in several spin states (r²SCAN), 4 runs (2 to 4 atoms): 214 to 414 s each on 16 vCPUs (AMD EPYC, Intel Xeon).", "a leg of a r²SCAN trajectory in VASP, 19 runs (97 atoms): 1,702 to 5,275 s each on 16 vCPUs (AMD EPYC, Intel Xeon).", "single points in VASP (r²SCAN, r²SCAN+rVV10, PBEsol, RPBE), 2 runs (95 to 97 atoms): 465 to 1,192 s each on 16 vCPUs (AMD EPYC).", "single points of a free atom or molecule in VASP, in several spin states (r²SCAN, r²SCAN+rVV10, PBEsol, RPBE) (2 atoms): 304 s on 16 vCPUs (AMD EPYC).", "r²SCAN single point in VASP, with Bader's charges by critic2 (97 atoms): 237 s on 16 vCPUs (AMD EPYC).", "single points in VASP (r²SCAN, HSE06), 2 runs (95 to 97 atoms): 984 to 3,065 s each on 16 vCPUs (AMD EPYC, Intel Xeon).", "single points of a free atom or molecule in VASP, in several spin states (r²SCAN, HSE06) (2 atoms): 191 s on 16 vCPUs (AMD EPYC)."]}